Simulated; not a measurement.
{"series": "The ions of MoCp₃₋ₙClₙ, in the gas", "what_changes": "the number of Cp ligands that Cl replaces, n", "about": "These values are gathered from the members' own records, and the series may have further members that aren't given here. A pair of members is compared in the methods that have both. The methods disagree on it if two put it in opposite orders, each by more than any stated margin, and it's otherwise too close to tell if one is within that margin. Signs are counted likewise. A percentage is null where the mean size is within the margin. Agreement between methods doesn't show that they're right.", "quantities": [{"quantity": "the vertical ionisation energy, in eV", "methods_and_checks": ["Single points in PySCF, in a triple-zeta basis with diffuse functions (quadruple zeta for CCSD(T)), on ωB97X-D3(BJ) structures, with a shared spin–orbit shift and, unless the value is vertical, zero-point energy. A member may never have been made. The check that follows covers only the members that are marked as within it. On 24 measured vertical ionisation energies of transition metals' compounds (d⁰ and d¹⁰ halides and oxides, metallocenes and two carbonyls), ωB97M-V is off by a mean of 0.22 eV (2.3%), which passes the limit of 5% that was set beforehand, as do its trends."], "members": [{"member": "MoCp2Cl", "note": "In ωB97M-V, MoCp2Cl⁺ at the neutral's structure is a mixture of spins (⟨S²⟩ is 0.29, against 0.00 for a pure singlet), and no energy is corrected for that.", "ωB97M-V": 6.38, "PBE0-D3(BJ)": 6.3, "r²SCAN-D4": 6.23, "B2GP-PLYP-D3(BJ)": 6.31}, {"member": "MoCpCl2", "ωB97M-V": 7.68, "PBE0-D3(BJ)": 7.56, "r²SCAN-D4": 7.39, "B2GP-PLYP-D3(BJ)": 7.44, "CCSD(T)": 7.57}, {"member": "MoCl3", "ωB97M-V": 9.31, "PBE0-D3(BJ)": 9.18, "r²SCAN-D4": 8.9, "B2GP-PLYP-D3(BJ)": 9.03, "CCSD(T)": 9.13}], "agreement": {"margin": 0.05, "all methods": {"on_each_member's_sign": {"agree": 3, "disagree": 0}, "on_each_pair's_order": {"agree": 3, "disagree": 0}}, "PBE0-D3(BJ) against ωB97M-V": {"on_each_member's_sign": {"agree": 3, "disagree": 0}, "on_each_pair's_order": {"agree": 3, "disagree": 0}, "mean_difference": -0.11, "mean_absolute_difference_as_percent_of_the_mean_size": 1.4, "mean_absolute_difference_in_changes_between_members_as_percent_of_their_mean_size": 1.7}, "r²SCAN-D4 against ωB97M-V": {"on_each_member's_sign": {"agree": 3, "disagree": 0}, "on_each_pair's_order": {"agree": 3, "disagree": 0}, "mean_difference": -0.283, "mean_absolute_difference_as_percent_of_the_mean_size": 3.6, "mean_absolute_difference_in_changes_between_members_as_percent_of_their_mean_size": 8.9}, "B2GP-PLYP-D3(BJ) against ωB97M-V": {"on_each_member's_sign": {"agree": 3, "disagree": 0}, "on_each_pair's_order": {"agree": 3, "disagree": 0}, "mean_difference": -0.197, "mean_absolute_difference_as_percent_of_the_mean_size": 2.5, "mean_absolute_difference_in_changes_between_members_as_percent_of_their_mean_size": 7.2}, "CCSD(T) against ωB97M-V": {"on_each_member's_sign": {"agree": 2, "disagree": 0}, "on_each_pair's_order": {"agree": 1, "disagree": 0}, "mean_difference": -0.145, "mean_absolute_difference_as_percent_of_the_mean_size": 1.7, "mean_absolute_difference_in_changes_between_members_as_percent_of_their_mean_size": 4.3}}}, {"quantity": "the adiabatic ionisation energy, in eV", "methods_and_checks": ["Single points in PySCF, in a triple-zeta basis with diffuse functions (quadruple zeta for CCSD(T)), on ωB97X-D3(BJ) structures, with a shared spin–orbit shift and, unless the value is vertical, zero-point energy. A member may never have been made. Each ion has the lowest form that any start reached. Other isomers weren't searched for, and may lie lower. The check that follows covers only the members that are marked as within it. On 23 measured adiabatic ionisation energies of transition metals' compounds (small oxides, carbonyls, Cp compounds and three monofluorides), ωB97M-V is off by a mean of 0.22 eV (2.9%), which passes the limit of 5% that was set beforehand, as do its trends."], "members": [{"member": "MoCp2Cl", "note": "The methods disagree on the spin of MoCp2Cl⁺: the triplet is lower in PBE0-D3(BJ) and r²SCAN-D4, by up to 0.03 eV. The relaxed MoCp2Cl⁺ is taken as the singlet in every method.", "ωB97M-V": 6.29, "PBE0-D3(BJ)": 6.24, "r²SCAN-D4": 6.22, "B2GP-PLYP-D3(BJ)": 6.07}, {"member": "MoCpCl2", "ωB97M-V": 7.35, "PBE0-D3(BJ)": 7.22, "r²SCAN-D4": 7.11, "B2GP-PLYP-D3(BJ)": 7.11, "CCSD(T)": 7.26}, {"member": "MoCl3", "ωB97M-V": 9.11, "PBE0-D3(BJ)": 8.98, "r²SCAN-D4": 8.77, "B2GP-PLYP-D3(BJ)": 8.86, "CCSD(T)": 8.98}], "agreement": {"margin": 0.05, "all methods": {"on_each_member's_sign": {"agree": 3, "disagree": 0}, "on_each_pair's_order": {"agree": 3, "disagree": 0}}, "PBE0-D3(BJ) against ωB97M-V": {"on_each_member's_sign": {"agree": 3, "disagree": 0}, "on_each_pair's_order": {"agree": 3, "disagree": 0}, "mean_difference": -0.103, "mean_absolute_difference_as_percent_of_the_mean_size": 1.4, "mean_absolute_difference_in_changes_between_members_as_percent_of_their_mean_size": 2.8}, "r²SCAN-D4 against ωB97M-V": {"on_each_member's_sign": {"agree": 3, "disagree": 0}, "on_each_pair's_order": {"agree": 3, "disagree": 0}, "mean_difference": -0.217, "mean_absolute_difference_as_percent_of_the_mean_size": 2.9, "mean_absolute_difference_in_changes_between_members_as_percent_of_their_mean_size": 9.6}, "B2GP-PLYP-D3(BJ) against ωB97M-V": {"on_each_member's_sign": {"agree": 3, "disagree": 0}, "on_each_pair's_order": {"agree": 3, "disagree": 0}, "mean_difference": -0.237, "mean_absolute_difference_as_percent_of_the_mean_size": 3.1, "mean_absolute_difference_in_changes_between_members_as_percent_of_their_mean_size": 1.1}, "CCSD(T) against ωB97M-V": {"on_each_member's_sign": {"agree": 2, "disagree": 0}, "on_each_pair's_order": {"agree": 1, "disagree": 0}, "mean_difference": -0.11, "mean_absolute_difference_as_percent_of_the_mean_size": 1.3, "mean_absolute_difference_in_changes_between_members_as_percent_of_their_mean_size": 2.3}}}, {"quantity": "the adiabatic electron affinity, in eV", "methods_and_checks": ["Single points in PySCF, in a triple-zeta basis with diffuse functions (quadruple zeta for CCSD(T)), on ωB97X-D3(BJ) structures, with a shared spin–orbit shift and, unless the value is vertical, zero-point energy. A member may never have been made. Each ion has the lowest form that any start reached. Other isomers weren't searched for, and may lie lower. The check that follows covers only the members that are marked as within it. On 36 measured adiabatic electron affinities of transition metals' compounds (mostly oxides and carbonyls, with only two halides), ωB97M-V is off by a mean of 0.20 eV (9.8%), which passes the limit of 12% that was set beforehand, as do its trends."], "members": [{"member": "MoCp2Cl", "ωB97M-V": 1.04, "PBE0-D3(BJ)": 1.03, "r²SCAN-D4": 1.04, "B2GP-PLYP-D3(BJ)": 1.2}, {"member": "MoCpCl2", "ωB97M-V": 1.78, "PBE0-D3(BJ)": 1.62, "r²SCAN-D4": 1.62, "B2GP-PLYP-D3(BJ)": 1.77, "CCSD(T)": 1.82}, {"member": "MoCl3", "ωB97M-V": 2.52, "PBE0-D3(BJ)": 2.4, "r²SCAN-D4": 2.31, "B2GP-PLYP-D3(BJ)": 2.39, "CCSD(T)": 2.48}], "agreement": {"margin": 0.05, "all methods": {"on_each_member's_sign": {"agree": 3, "disagree": 0}, "on_each_pair's_order": {"agree": 3, "disagree": 0}}, "PBE0-D3(BJ) against ωB97M-V": {"on_each_member's_sign": {"agree": 3, "disagree": 0}, "on_each_pair's_order": {"agree": 3, "disagree": 0}, "mean_difference": -0.0967, "mean_absolute_difference_as_percent_of_the_mean_size": 5.4, "mean_absolute_difference_in_changes_between_members_as_percent_of_their_mean_size": 10.1}, "r²SCAN-D4 against ωB97M-V": {"on_each_member's_sign": {"agree": 3, "disagree": 0}, "on_each_pair's_order": {"agree": 3, "disagree": 0}, "mean_difference": -0.123, "mean_absolute_difference_as_percent_of_the_mean_size": 6.9, "mean_absolute_difference_in_changes_between_members_as_percent_of_their_mean_size": 14.2}, "B2GP-PLYP-D3(BJ) against ωB97M-V": {"on_each_member's_sign": {"agree": 3, "disagree": 0}, "on_each_pair's_order": {"agree": 3, "disagree": 0}, "mean_difference": 0.00667, "mean_absolute_difference_as_percent_of_the_mean_size": 5.6, "mean_absolute_difference_in_changes_between_members_as_percent_of_their_mean_size": 19.6}, "CCSD(T) against ωB97M-V": {"on_each_member's_sign": {"agree": 2, "disagree": 0}, "on_each_pair's_order": {"agree": 1, "disagree": 0}, "mean_difference": 0.0, "mean_absolute_difference_as_percent_of_the_mean_size": 1.9, "mean_absolute_difference_in_changes_between_members_as_percent_of_their_mean_size": 10.8}}}, {"quantity": "the peak of the total cross section for ionisation by electrons, in Å²", "methods_and_checks": ["The binary-encounter-Bethe (BEB) model, on PySCF's Hartree–Fock orbitals with its threshold moved to DFT's ionisation energy, or on G₀W₀'s levels from ωB97X-D3(BJ). Both have core potentials beyond Ne. On 1 measured peak cross section of a transition metal's compound, BEB on Hartree–Fock's levels is off by 0.30 Å² (2.0%), but that is too few to judge."], "members": [{"member": "MoCp2Cl", "BEB on Hartree–Fock's levels": 29.8, "BEB on G₀W₀'s levels": 35.0}, {"member": "MoCpCl2", "BEB on Hartree–Fock's levels": 20.8, "BEB on G₀W₀'s levels": 24.3}, {"member": "MoCl3", "BEB on Hartree–Fock's levels": 13.3, "BEB on G₀W₀'s levels": 15.2}], "agreement": {"BEB on G₀W₀'s levels against BEB on Hartree–Fock's levels": {"on_each_member's_sign": {"agree": 3, "disagree": 0}, "on_each_pair's_order": {"agree": 3, "disagree": 0}, "mean_difference": 3.53, "mean_absolute_difference_as_percent_of_the_mean_size": 16.6, "mean_absolute_difference_in_changes_between_members_as_percent_of_their_mean_size": 20.0}}}, {"quantity": "the mean static electronic polarisability, in Å³", "methods_and_checks": ["ωB97M-V without its VV10 term, in PySCF, with all electrons in x2c-TZVPPall and diffuse functions. The polarisability is the electronic part alone, from the dipole in small static fields. The check that follows covers only the members that are marked as within it. On 16 measured polarisabilities (of hydrides, halides, three metallocenes and OsO4), ωB97M-V is off by a mean of 0.31 Å³ (3.6%), which passes the limit of 6% that was set beforehand, as do its trends."], "members": [{"member": "MoCp2Cl", "ωB97M-V": 22.4}, {"member": "MoCpCl2", "ωB97M-V": 17.7}, {"member": "MoCl3", "ωB97M-V": 12.4}]}]}